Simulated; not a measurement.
{"material": "amorphous Zr₅₄Al₄₆ oxide", "family": "optical oxide films and glasses", "design": {"base": "Al", "second": "Zr", "second_percent": 54, "third": null, "third_percent": 0, "fourth": null, "fourth_percent": 0}, "nominal_atomic_percent": {"Al": 16.61, "O": 63.9, "Zr": 19.49}, "method": "One cell of this glass, which learned potentials quenched from the melt and DFT then relaxed. One cell's values scatter about the glass's. Springs kept the hot anions from pairing. So fast a quench leaves more disorder than a real glass has, and the composition may really crystallise or unmix. VASP then calculated the cells in r²SCAN+rVV10 at one k-point, without spin. A cell counts as relaxed if no force is over 0.15 eV/Å. A learned potential proposes how the ions follow a strain or a field, and directions in which it slides are pinned. That can leave one cell's modulus a fifth too high. The moduli are Voigt's averages, an upper bound. Neighbours are counted within 1.32 times the cation's usual distance to its three nearest anions, and their means are over the cations. The mean bond length averages each kind of bond's median. The formation energy is from the elements' crystals and molecules, whose runs had their own cutoff and k-meshes, with no correction. The electrons' responses are plain r²SCAN's. The spectrum is of independent electrons on a finer mesh, with the empty bands raised by HSE06's shift. Tauc's line is fitted where α is 30,000 to 200,000 per cm, and no gap is given where it ends well below the cells' lowest transitions. The index is at 633 nm, from ε∞ in a finite field, with that spectrum's dispersion.", "check_against_measurements": {"summary": "Against measurements on dense films and bulk glasses of oxides and oxynitrides, this method's mean error, and its root-mean-square error in a change, were: density 1% low and 5% (45 cases); Young's modulus 18% low and 21% (29 cases); index 1% high and 3% (34 cases); dielectric constant κ 3% low and 37% (76 cases); Tauc gap 13% low and 23% (31 cases, and 1 with no value). Over amorphous materials of all sorts, they were 1% high and 2% for 50 bond lengths, and 1% high and 13% for 53 coordination numbers. No formation energy or thermal conductivity was compared.", "properties": {"density": {"bar": "met", "least_change_taken_as_resolved": "12%"}, "Young's modulus": {"bar": "missed, with an error in a change of 21% (23% among films), against a bar of 11% and 64% for predicting no change", "least_change_taken_as_resolved": "26%"}, "refractive index": {"bar": "missed, with an error in a change of 4.1% among films, against a bar of 3.5% and 19% for predicting no change", "least_change_taken_as_resolved": "7%"}, "dielectric constant κ": {"bar": "missed, with an error in a change of 37% (45% among films), against a bar of 15% and 90% for predicting no change", "least_change_taken_as_resolved": "57%"}, "Tauc gap": {"bar": "missed, with an error in a change of 23%, against a bar of 9% and 39% for predicting no change", "least_change_taken_as_resolved": "26%"}, "mean bond length": {"bar": "missed, with an error in a change of 2.7% among films, against a bar of 2% and 22% for predicting no change", "least_change_taken_as_resolved": "4%"}, "mean coordination number": {"bar": "missed, with an error in a change of 13% (15% among films), against a bar of 10% and 69% for predicting no change", "least_change_taken_as_resolved": "17%"}}}, "known_limit": "In the comparison with measurements, five of nine films with much La or Zr had a calculated κ of 1.6 to 1.8 times the measured one, though two of LaLuO₃ had a third too little. So a rise in κ that comes from adding either may not be real.", "atoms_in_the_cell": {"Al": 16, "O": 62, "Zr": 19}, "density_g_per_cm3": 4.551, "youngs_modulus_gpa": 138.101, "mean_coordination": 5.543, "mean_bond_length_angstrom": 2.008, "formation_energy_ev_per_atom": -3.464, "static_dielectric_constant": 17.119, "refractive_index": 1.978, "tauc_gap_ev": 5.27, "bulk_modulus_gpa": 107.218, "shear_modulus_gpa": 53.722, "electronic_dielectric_constant": 3.804, "hse06_gap_between_levels_at_gamma_ev": 4.908, "failures": [], "structure_from_the_learned_potential": {"cubic_cell_side_angstrom": 10.492, "positions_angstrom": {"Al": [[3.06, 7.668, 6.093], [9.01, 3.29, 8.759], [4.208, 3.559, 2.964], [6.918, 1.813, 6.909], [1.796, 8.583, 3.04], [5.64, 6.783, 5.956], [9.599, 0.486, 5.853], [10.186, 3.558, 4.714], [8.853, 6.652, 2.539], [1.452, 9.77, 5.873], [9.29, 8.8, 4.112], [4.345, 10.371, 2.555], [3.277, 3.654, 10.11], [9.993, 5.858, 0.027], [8.381, 6.149, 5.52], [10.295, 9.795, 1.311]], "O": [[7.481, 3.241, 7.895], [4.657, 8.108, 6.909], [9.44, 8.722, 8.466], [5.096, 3.605, 10.307], [8.698, 4.426, 4.992], [0.269, 1.017, 1.626], [10.262, 1.791, 4.784], [4.716, 3.44, 4.681], [2.841, 4.692, 0.908], [9.22, 1.791, 9.795], [0.107, 9.148, 2.922], [3.473, 0.539, 7.487], [5.284, 4.968, 2.442], [6.844, 0.238, 1.67], [4.399, 0.786, 1.018], [2.505, 7.137, 2.327], [2.941, 2.354, 2.724], [6.887, 8.73, 9.247], [2.52, 2.089, 9.982], [2.001, 8.7, 7.213], [0.207, 3.294, 8.012], [4.918, 5.32, 6.655], [5.1, 8.792, 2.422], [0.088, 4.239, 0.602], [2.577, 10.092, 2.402], [7.232, 7.132, 6.705], [6.529, 5.684, 9.12], [0.877, 4.495, 5.623], [1.125, 8.995, 0.478], [5.255, 2.536, 7.156], [2.927, 4.861, 3.603], [7.64, 3.326, 0.409], [8.452, 0.832, 7.167], [8.077, 8.257, 2.57], [2.671, 2.718, 6.229], [3.662, 9.404, 9.648], [2.167, 8.467, 4.75], [8.321, 10.255, 4.497], [8.82, 9.702, 0.431], [10.261, 9.346, 5.504], [0.693, 6.615, 9.343], [5.808, 2.636, 2.497], [3.261, 4.139, 8.447], [6.452, 0.757, 9.305], [8.317, 2.471, 2.902], [2.394, 0.506, 4.891], [5.897, 0.254, 6.612], [10.422, 6.454, 1.737], [5.747, 6.977, 1.006], [0.655, 0.629, 6.844], [6.705, 5.921, 4.698], [0.412, 3.491, 3.044], [9.273, 7.016, 4.264], [9.197, 5.072, 9.059], [4.267, 6.951, 4.773], [7.021, 2.295, 5.158], [7.925, 5.167, 2.344], [8.333, 6.746, 0.263], [5.05, 0.52, 4.003], [9.529, 6.321, 6.919], [2.338, 6.17, 6.722], [1.148, 0.184, 9.197]], "Zr": [[4.439, 6.847, 2.75], [6.646, 5.198, 0.665], [1.406, 1.432, 3.402], [0.588, 5.295, 7.543], [9.482, 2.706, 1.282], [3.122, 4.578, 5.641], [1.78, 1.82, 7.957], [4.252, 1.405, 5.741], [0.92, 8.647, 8.892], [2.553, 0.139, 0.217], [5.006, 9.706, 8.127], [8.373, 10.46, 9.064], [8.104, 6.959, 8.519], [6.088, 1.845, 0.545], [5.402, 4.193, 8.183], [6.912, 8.687, 1.015], [7.051, 0.968, 3.614], [1.457, 5.115, 2.165], [6.904, 4.039, 3.902]]}}, "structure_relaxed_by_dft": {"cubic_cell_side_angstrom": 10.482, "positions_angstrom": {"Al": [[3.072, 7.678, 6.07], [9.014, 3.29, 8.738], [4.209, 3.541, 2.958], [6.895, 1.807, 6.926], [1.788, 8.586, 3.028], [5.643, 6.781, 5.935], [9.581, 0.473, 5.846], [10.177, 3.545, 4.719], [8.853, 6.642, 2.534], [1.449, 9.765, 5.867], [9.272, 8.78, 4.118], [4.345, 10.351, 2.53], [3.266, 3.681, 10.09], [10.006, 5.859, 0.028], [8.375, 6.13, 5.522], [10.275, 9.797, 1.318]], "O": [[7.474, 3.244, 7.891], [4.667, 8.099, 6.904], [9.49, 8.71, 8.507], [5.082, 3.579, 10.282], [8.683, 4.399, 5.007], [0.267, 1.027, 1.624], [10.246, 1.777, 4.773], [4.688, 3.407, 4.679], [2.875, 4.758, 0.883], [9.22, 1.811, 9.791], [0.096, 9.151, 2.928], [3.465, 0.552, 7.492], [5.306, 4.938, 2.444], [6.795, 0.215, 1.691], [4.382, 0.762, 0.98], [2.488, 7.135, 2.334], [2.916, 2.378, 2.661], [6.897, 8.709, 9.253], [2.495, 2.121, 9.965], [2.038, 8.715, 7.194], [0.203, 3.29, 7.971], [4.918, 5.312, 6.626], [5.067, 8.767, 2.378], [0.118, 4.24, 0.599], [2.564, 10.104, 2.411], [7.233, 7.121, 6.693], [6.545, 5.673, 9.109], [0.885, 4.493, 5.61], [1.126, 8.999, 0.511], [5.233, 2.533, 7.177], [2.948, 4.861, 3.585], [7.623, 3.302, 0.43], [8.439, 0.838, 7.16], [8.064, 8.242, 2.582], [2.653, 2.72, 6.225], [3.525, 9.367, 9.598], [2.167, 8.474, 4.735], [8.302, 10.232, 4.52], [8.793, 9.729, 0.46], [10.254, 9.323, 5.501], [0.719, 6.607, 9.339], [5.794, 2.599, 2.505], [3.244, 4.182, 8.427], [6.469, 0.74, 9.294], [8.302, 2.441, 2.91], [2.386, 0.523, 4.893], [5.88, 0.245, 6.616], [10.423, 6.457, 1.738], [5.756, 6.946, 1.005], [0.641, 0.619, 6.844], [6.706, 5.912, 4.679], [0.4, 3.498, 3.05], [9.271, 6.993, 4.262], [9.204, 5.063, 9.068], [4.275, 6.965, 4.747], [6.975, 2.279, 5.169], [7.961, 5.136, 2.335], [8.342, 6.738, 0.272], [5.022, 0.502, 3.994], [9.523, 6.303, 6.917], [2.333, 6.187, 6.7], [1.086, 0.207, 9.218]], "Zr": [[4.432, 6.813, 2.719], [6.669, 5.184, 0.655], [1.405, 1.439, 3.397], [0.612, 5.299, 7.542], [9.474, 2.723, 1.299], [3.113, 4.572, 5.636], [1.769, 1.82, 7.944], [4.248, 1.417, 5.726], [1.025, 8.636, 8.918], [2.513, 0.177, 0.238], [4.978, 9.698, 8.129], [8.424, 10.449, 9.056], [8.122, 6.976, 8.507], [6.082, 1.825, 0.533], [5.404, 4.208, 8.174], [6.903, 8.673, 1.015], [7.03, 0.949, 3.626], [1.474, 5.121, 2.154], [6.897, 4.017, 3.894]]}}, "run_times": ["melt and quench on the learned potential PET-MAD-S 1.6 (with VASP's single points, to correct its pressure), 6 runs (97 atoms): 4,286 to 7,092 s each on 4 vCPUs (AMD EPYC, Intel Xeon).", "r²SCAN+rVV10 relaxation in VASP, 6 runs (97 atoms): 200 to 1,588 s each on 16 vCPUs (AMD EPYC, Intel Xeon).", "r²SCAN response to a field in VASP, 4 runs (97 atoms): 1,080 to 1,929 s each on 16 vCPUs (AMD EPYC).", "r²SCAN+rVV10 force constants in VASP, 4 runs (97 atoms): 284 to 438 s each on 16 vCPUs (AMD EPYC, Intel Xeon).", "r²SCAN+rVV10 elastic constants in VASP, 6 runs (97 atoms): 535 to 1,001 s each on 16 vCPUs (AMD EPYC, Intel Xeon).", "HSE06 levels in VASP, 4 runs (97 atoms): 205 to 283 s each on 16 vCPUs (AMD EPYC).", "r²SCAN optical spectrum in VASP, 4 runs (97 atoms): 472 to 980 s each on 16 vCPUs (AMD EPYC, Intel Xeon)."]}